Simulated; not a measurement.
{"formula": "Cu7Ag", "space_group": "Cmmm", "property": "orbital make-up of the electronic states", "method": {"name": "r²SCAN, with Löwdin's projections of the states", "program": "our DFT code", "known_error": "In our tests on 61 crystals, our DFT code and VASP agreed within 0.05 eV on a centre and 1 point on a share nine times in ten, but another choice of orbitals often changes a share by 10 to 60% of itself, and typically moves a centre by 0.1 eV, or by 0.3 for an early metal's d and 0.7 for a metal's p."}, "notes": ["Our DFT code projects the states on free atoms' orbitals, made orthogonal by Löwdin's method, and our own script averages over energy, so counts and shares are approximate.", "A shell's centre is the mean energy of the middle 80% of its filled states, over all its element's atoms, and its marks are the means around their 10% and 90% points. Its count includes its share of the bonds, so a formally empty shell has one too.", "Energies are from the Fermi level, and states are counted down to −12 eV. A shell may have gaps between its marks, so its centre is a mean and needn't be a level. Weight in a distant band can pull a mark far out, and the centre too.", "Densities of states are of both spins, and are converged to about 5%, except beside narrow peaks and in dips. Those at the Fermi level are averaged over about 0.1 eV, so beside a steep edge they take in its tail."], "caution": "Some of these results are doubtful; see the notes after them.", "structure": {"cell": {"a": 5.258, "b": 14.153, "c": 2.625}, "sites": [["Cu", "2a", 0, 0, 0], ["Cu", "4i", 0, 0.254, 0], ["Cu", "8q", 0.2368, 0.1312, 0.5], ["Ag", "2b", 0.5, 0, 0]], "relaxed_in": "r²SCAN", "starting_structure": "a calculated one from the Open Quantum Materials Database"}, "values": {"filled_shells": {"Cu 3d": {"electrons_per_atom": 9.8, "centre_eV": -2.91, "lower_mark_eV": -4.5, "upper_mark_eV": -1.8}, "Ag 4d": {"electrons_per_atom": 9.8, "centre_eV": -5.41, "lower_mark_eV": -6.7, "upper_mark_eV": -3.0}}, "states_at_the_fermi_level_per_eV_per_atom": 0.3, "mean_states_per_eV_per_atom_in_ranges_from_the_fermi_level": {"−1.5 to 0 eV": 0.33, "−0.3 to 0 eV": 0.3, "0 to 0.3 eV": 0.28, "0 to 1.5 eV": 0.26}, "shares_at_the_fermi_level_percent": {"Cu 3d": 29, "Ag 4d": 2, "the rest": 68}, "states_at_the_fermi_level_per_eV_per_atom_of_its_element": {"Cu 3d": 0.1, "Ag 4d": 0.057}}, "ground_state": {"method": "r²SCAN", "program": "our DFT code", "energy_above_hull_meV_per_atom": 57, "magnetic_order": "none"}, "notes_on_the_results": {"notes": ["Within 1.5 eV of the Fermi level the density of states, per eV and atom and averaged over about 0.1 eV, is highest (0.57) at the lower end of that range. Within 1.5 eV of the Fermi level it is lowest (0.25) at +1.35 eV.", "The rest of the states lies in shells that aren't named, such as most elements' outer s, or in no orbital, as between the atoms. At the Fermi level it is so large that the named shells are a poor description. Most metals' empty p shells aren't projected on, so their neighbours' counts and shares take in part of that weight.", "The remaining notes are on the crystal's structure and ground state.", "Another structure of this formula, one from OQMD in space group Pmmm, lies 6 meV per atom below the crystal."]}, "run_times": {"this_property": ["Our DFT code, r²SCAN single point with density of states (8 atoms, 637 k-points, 4,225-point k-mesh for the density of states): 34 s on 16 vCPUs (AMD EPYC)."]}}